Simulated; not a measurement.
{"formula": "Pd3Ag4", "space_group": "C2/m", "property": "optical response and colour of a metal", "method": {"name": "r²SCAN", "program": "dft", "known_error": "In our tests on 21 metals, its reflectance near 633 nm missed the measured one by 4 percentage points in the median, but by 19 to 28 in copper, TiN and AuAl₂, and in an earlier test by 38 in VN."}, "notes": ["The spectrum is that of independent particles, without local fields or spin–orbit coupling. The free electrons' damping isn't calculated, but taken as 0.1 eV. The transitions between bands are smeared by 0.1 eV, and their lifetimes, which would smooth peaks and dips, are left out.", "A reflectance is a flat surface's at normal incidence, and the colour is that of its mirror reflection in daylight. They and ε are means over polarisations. The film is free-standing and has that mean ε, and the sunlight is AM1.5G. The sphere is far smaller than the wavelength, and a value for a range is a mean over photon energy.", "r²SCAN puts the filled d bands of Ag too high, so any transitions from them begin too low, in a true metal by some tenths of an eV.", "The lowest plasmon is taken as the first energy at which ε₁ rises through zero with an ε₂ under 2, or under 5 if that zero is sharp."], "values": {"unscreened_plasma_energy_of_free_electrons_eV": 6.0, "least_unscreened_plasma_energy_over_polarisations_eV": 5.5, "polarisation_of_plasmon_and_onset": "in the direction in which the crystal conducts best", "lowest_plasmon_eV": null, "interband_onset_eV": null, "reflectance_percent": {"450 nm": 54, "550 nm": 59, "633 nm": 62, "650 nm": 62}, "permittivity_at_633_nm": {"ε1": -8.0, "ε2": 16}, "interband_ε2": {"0.5 eV": 40, "0.75 eV": 27, "1 eV": 24, "1.25 eV": 20, "1.5 eV": 19, "2 eV": 15, "3 eV": 8.8, "5 eV": 4.2}, "plasmonic_quality_−ε1/ε2_at_633_nm": 0.51, "colour_CIELAB": {"L*": 82, "a*": 0, "b*": 5, "C*": 5}, "sunlight_absorbed_by_an_opaque_piece_percent": 34, "daylight_through_a_10_nm_film_percent": 30, "width_of_hyperbolic_range_eV": 0.0, "absorption_of_a_small_sphere_in_water_um2_per_um3": {"400 to 700 nm": 22, "700 to 1350 nm": 5.6}, "mean_interband_ε2_from_800_to_2500_nm": 24}, "structure": {"cell": {"a": 13.599, "b": 2.766, "c": 6.925, "beta": 117.13}, "sites": [["Pd", "2a", 0, 0, 0], ["Pd", "4i", 0.2217, 0, 0.1451], ["Ag", "4i", 0.0791, 0, 0.7067], ["Ag", "4i", 0.3621, 0, 0.6023]], "relaxed_in": "r²SCAN", "starting_structure": "a calculated one from the Alexandria database"}, "ground_state": {"method": "r²SCAN", "program": "dft", "energy_above_hull_meV_per_atom": 88, "magnetic_order": "none"}, "notes_on_the_results": {"notes": ["The free electrons' plasma energy is 6.00 eV (6.5 along b, 5.9 perpendicular to the ab plane and 5.5 along a). The plasmon is given for light polarised in the direction in which the crystal conducts best. That polarisation's ε₁ first rises through zero at 7.01 eV, but with an ε₂ of 2.4 that is too damped to count as a plasmon. With such a loss a zero counts only if its width is under a fifth of its energy, and this one's width is 6.96 eV. That polarisation has no plasmon up to 24 eV.", "For light polarised in the direction in which the crystal conducts best, the ε₂ of the transitions between bands is already over 1 at 0.3 eV, the lowest energy that is looked at, so no onset is given.", "At 633 nm, depending on the polarisation, the reflectance runs from 58 to 66%, a contrast of 7 points by the unrounded values.", "The absorption of a small sphere of it in water has no strong, clear peak between 0.5 and 5 eV, but rises to 103 μm² per μm³ by 5 eV. The sphere's plasmon needs ε₁ near −3.5 and a small ε₂.", "From 6.64 eV to 7.00 eV, ε₁ is negative for one polarisation and positive for another. But to count as hyperbolic it has to be larger in size than ε₂ in both, and no such range is 0.05 eV wide. Within that stretch it comes nearest at 6.76 eV, where ε is −0.15 + 2.5i along b and 0.15 + 2.4i at 9° from c.", "The remaining notes are on the crystal's structure and ground state.", "Another structure of this formula, one from Alexandria in space group Immm, lies 82 meV per atom below the crystal."]}, "run_times": {"this_property": ["r²SCAN single point with independent-particle optics (7 atoms, 512 k-points, 256-point k-mesh for the optics, 118 bands, k·p interpolation between the k-points): 4.6 min on 4 vCPUs (Intel Xeon)."]}}